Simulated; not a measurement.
{"property": "how strain changes a hop's barrier", "host": "θ-Al2O3", "formula": "Al2O3", "defect": "an interstitial H", "symbol": "H_i", "method": "Plane-wave PAW DFT, in a supercell of 190 sites with one k-point away from Γ, Gaussian smearing of 0.01 eV and no symmetry, at 0 K and without vibrations, dispersion or spin–orbit coupling. The starts are the lowest form and the highest saddle of the lowest path for long-range travel that a search with elastic bands had found in r²SCAN, without strain and with an older build. r²SCAN relaxed the atoms to 0.005 eV/Å without strain, and to 0.01 at each strain of the series. The saddle, to twice those forces, came from a minimum-mode search that tested its curvature and order once but not its ends, and was mostly followed by relaxations across that mode and our own Newton steps along it. HSE06 and PBEsol each moved the atoms again, without strain. Each method has its own lattice and elastic constants, and its cutoff's middle is 570 eV in r²SCAN, 510 eV in HSE06 and 510 eV in PBEsol. Each relaxed cell was searched for lower electronic states. A strained one starts from the unstrained structure and magnetic order, so another form may come lower under strain. Dipoles come from the stress less the perfect supercell's, averaged over the defect's own symmetry. Charged formation energies have Kumagai and Oba's correction, with r²SCAN's static permittivity and its slope in the strain. Their dipoles take the band edge's own slope, in place of the program's estimated offset. A barrier is a plain difference of energies.", "known_error": "This kind missed its check against measurements. The main methods missed five measured migration volumes, all small, by 93% of their mean size on average. Only one was in a host with a gap, germanium, where r²SCAN has the right sign but over twice the size. No saddle's anisotropy was checked. A migration volume can depend on the supercell's size, mostly in oxides and Ge. In r²SCAN a larger supercell changed 13 of 77 migration volumes by over 10% and 0.5 Å³, with a median of 19% among those. Ten of them were among the 32 in oxides, and two among the five in Ge.", "definitions": "Strain and stress are positive in tension. The conventional cell's a lies along x and its b in the plane of x and y, and tensors are listed as xx, yy, zz, yz, xz and xy. The elastic dipole is minus the formation energy's slope in the strain, with the atoms' chemical potentials fixed. The relaxation volume is that energy's slope in the pressure, where 1 Å³ is 6.24 meV/GPa. It's the crystal's change of volume at a fixed number of sites. An atom's listed neighbours are only its nearest, and may leave out bonds that are over about a tenth longer. A charged defect's values depend on where its electrons go, and have the Fermi level tied to the valence band's top unless they name the conduction band. Where a strain splits either edge, dipoles and slopes take its mean. The barrier is the saddle's energy over the lowest form's, which needn't lie beside it, and leaves out the defect's formation. The migration dipole is the saddle's less the mean over the lowest form's orientations, and a positive migration volume means that pressure raises the barrier. Under biaxial strain the crystal is a film on the named plane with a free face, and under uniaxial stress a bar along the named direction with free sides, both by linear elasticity.", "notes": ["This charge needn't be the stable one at a given Fermi level.", "Without strain, one such path runs only along one line, or any equivalent one, and the search found none as low that spreads further."], "host_crystal": {"space_group": "C2/m", "a_b_c_Å": {"r²SCAN": [11.809, 2.91, 5.621], "HSE06": [11.802, 2.908, 5.615], "PBEsol": [11.814, 2.919, 5.635]}, "β_in_r²SCAN_degrees": 104.1, "volume_per_atom_Å3": {"r²SCAN": 9.37, "HSE06": 9.35, "PBEsol": 9.42}, "bulk_modulus_GPa": {"r²SCAN": 203, "HSE06": 203, "PBEsol": 190}, "elastic_constants_in_r²SCAN_GPa": {"C11": 298, "C12": 123, "C13": 147, "C15": -30, "C22": 428, "C23": 71, "C25": 16, "C33": 444, "C35": 17, "C44": 83, "C46": 23, "C55": 113, "C66": 133}, "band_gap_eV": {"r²SCAN": 5.57, "HSE06": 6.6, "PBEsol": 4.55}, "gap_under_pressure_meV_per_GPa": {"r²SCAN": 44.9, "HSE06": 45.4, "PBEsol": 44.9}}, "lowest_form": {"charge": 1, "net_spin_μB": 0, "structure_in_r²SCAN": {"point_group_within_0.1_Å": "m", "in_words": "One H lies between the sites, with 1 O at 0.97 Å.", "nearest_atoms_Å": ["H 0.00 0.00 0.00", "O -0.96 -0.01 0.15"]}, "Bader_charges_and_volumes_in_r²SCAN": "H +0.59 e and 1.6 Å³; the perfect host's Al +2.59 e and 3.3 Å³; the perfect host's O -1.73 e and 13.4 Å³", "elastic_dipole_eV": {"r²SCAN": [3.5, 3.5, 1.7, 0.0, 3.3, 0.0], "HSE06": [3.6, 3.5, 1.8, 0.0, 3.4, 0.0], "PBEsol": [3.1, 3.1, 1.5, 0.2, 3.4, -0.3]}, "relaxation_volume_Å3": {"r²SCAN": 2.5, "HSE06": 2.5, "PBEsol": 2.4}, "relaxation_volume_with_the_Fermi_level_at_the_conduction_band_Å3": {"r²SCAN": 9.7, "HSE06": 9.8, "PBEsol": 9.6}}, "saddle": {"charge": 1, "net_spin_μB": 0, "structure_in_r²SCAN": {"point_group_within_0.1_Å": "-1", "in_words": "One H lies between the sites, with 2 O at 1.25 Å.", "nearest_atoms_Å": ["H 0.00 0.00 0.00", "O -1.02 -0.57 0.45", "O 1.02 0.57 -0.45"]}, "Bader_charges_and_volumes_in_r²SCAN": "H +0.60 e and 1.2 Å³", "elastic_dipole_eV": {"r²SCAN": [0.1, 1.8, 0.3, 1.1, 5.1, -3.1], "HSE06": [0.1, 1.9, 0.4, 1.0, 5.2, -3.2], "PBEsol": [0.3, 1.7, 0.2, 1.2, 4.9, -2.8]}, "relaxation_volume_Å3": {"r²SCAN": 0.7, "HSE06": 0.7, "PBEsol": 0.8}, "relaxation_volume_with_the_Fermi_level_at_the_conduction_band_Å3": {"r²SCAN": 7.9, "HSE06": 8.0, "PBEsol": 8.0}}, "hop": {"largest_moves_between_its_ends": "H by (-0.4, -1.5, 0.6) Å", "barrier_eV": {"r²SCAN": 0.31, "HSE06": 0.34, "PBEsol": 0.18}, "migration_dipole_eV": {"r²SCAN": [-3.4, -1.6, -1.4, 1.1, 1.8, -3.1], "HSE06": [-3.5, -1.6, -1.4, 1.0, 1.8, -3.2], "PBEsol": [-2.8, -1.4, -1.3, 1.2, 1.5, -2.8]}, "migration_volume_Å3": {"r²SCAN": -1.8, "HSE06": -1.8, "PBEsol": -1.6}, "slopes_of_the_barrier": {"meV_per_%_of_biaxial_strain": {"(0 0 1)": {"r²SCAN": 40, "HSE06": 41, "PBEsol": 31}}, "meV_per_%_of_strain_under_uniaxial_stress": {"[1 0 0]": {"r²SCAN": 20, "HSE06": 21, "PBEsol": 15}}}, "classical_rates_with_an_assumed_prefactor_of_1e13_per_s": {"at_400_°C": {"log10_of_hops_per_s": {"r²SCAN": 10.7, "HSE06": 10.5, "PBEsol": 11.6}, "factor_at_1_GPa_of_pressure": {"r²SCAN": 1.2, "HSE06": 1.2, "PBEsol": 1.2}, "range_of_the_methods_in_decades": 1.2}}}, "agreement_of_the_methods": "Each of the defect's volumes and slopes has 3 methods. Of the 7 that aren't close to zero, they agree on every sign, and their range is a median 11% of the largest size.", "series_in_r²SCAN": {"hydrostatic_pressure": {"volume_change_%": [-1.5, 0.0, 1.5], "pressure_GPa": [3.14, 0.0, -2.97], "lowest_form": {"mean_distance_from_H_to_its_1_nearest_O_Å": [0.972, 0.972, 0.971]}, "saddle": {"mean_distance_from_H_to_its_2_nearest_O_Å": [1.247, 1.251, 1.253]}, "barrier_eV": [0.278, 0.312, 0.346]}, "biaxial_strain_on_(0 0 1)": {"strain_%": [-2.0, -1.0, 0.0, 1.0, 2.0], "stress_GPa": [-8.51, -4.3, 0.0, 4.27, 8.45], "volume_change_per_unit_strain": 1.5, "lowest_form": {"mean_distance_from_H_to_its_1_nearest_O_Å": [0.973, 0.972, 0.972, 0.971, 0.971]}, "saddle": {"mean_distance_from_H_to_its_2_nearest_O_Å": [1.241, 1.247, 1.251, 1.254, 1.257]}, "barrier_eV": [0.234, 0.272, 0.312, 0.352, 0.391]}, "uniaxial_stress_along_[1 0 0]": {"strain_%": [-1.0, 0.0, 1.0], "stress_GPa": [-2.09, 0.0, 2.14], "volume_change_per_unit_strain": 0.45, "lowest_form": {"mean_distance_from_H_to_its_1_nearest_O_Å": [0.972, 0.972, 0.972]}, "saddle": {"mean_distance_from_H_to_its_2_nearest_O_Å": [1.248, 1.251, 1.254]}, "barrier_eV": [0.293, 0.312, 0.332]}}, "run_times": ["r²SCAN relaxation and search for lower states of the perfect supercell, in the DFT code (190 atoms): 121 s on 8 vCPUs (AMD EPYC).", "r²SCAN relaxation and search for lower states, in the DFT code (191 atoms): 97 s on 8 vCPUs (AMD EPYC).", "r²SCAN relaxations and searches for lower states under strain of the perfect supercell, in the DFT code, 3 runs (190 atoms): 175 to 450 s each on 8 vCPUs (AMD EPYC).", "r²SCAN relaxations and searches for lower states under strain, in the DFT code (191 atoms): 772 s on 8 vCPUs (AMD EPYC).", "r²SCAN saddle search and search for lower states, in the DFT code (191 atoms): 1,029 s on 8 vCPUs (Intel Xeon).", "r²SCAN saddle searches and searches for lower states under strain, in the DFT code (191 atoms): 1,101 s on 8 vCPUs (AMD EPYC).", "HSE06 relaxation and search for lower states of the perfect supercell, in the DFT code (190 atoms): 25 s on one H200.", "HSE06 relaxation and search for lower states, in the DFT code (191 atoms): 23 s on one H200.", "HSE06 saddle search and search for lower states, in the DFT code (191 atoms): 30 s on one H200.", "PBEsol relaxation and search for lower states of the perfect supercell, in the DFT code (190 atoms): 55 s on 8 vCPUs (AMD EPYC).", "PBEsol relaxation and search for lower states, in the DFT code (191 atoms): 76 s on 8 vCPUs (AMD EPYC).", "PBEsol saddle search and search for lower states, in the DFT code (191 atoms): 75 s on 8 vCPUs (AMD EPYC)."]}